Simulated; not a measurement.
{"material": "A free film of anatase (I4₁/amd) TiO2 with (112) faces, 6 layers of cations thick, at its crystal's own lattice, with 1 × (HCl taken up) on each face of the cell", "series": ["A free film of anatase (I4₁/amd) TiO2 with (112) faces, 6 layers of cations thick, at its crystal's own lattice, with both faces ended alike. What changes is the ending."], "method": "Plane-wave PAW DFT in VASP 6.6.1, with static nuclei and a 600 eV cutoff, on a neutral periodic film of Ti12O24Cl2H2 with 14 Å of vacuum and a dipole correction. It was cut from the crystal's r²SCAN+rVV10 structure (indexed on a cell of 3.775, 3.775 and 9.530 Å at 90.0°, 90.0° and 90.0°), with a face of 5.338 × 5.462 Å at 90.0°. Energies are on a 2×2 k-mesh that is shifted off Γ. Levels are on a 2×2 one with Γ, which can miss a band's edge, and so are HSE06's energies, as differences from r²SCAN+rVV10's. One-shot HSE06 is HSE06's energy and levels on r²SCAN+rVV10's orbitals, without self-consistency. There is no vibrational energy, substrate or electrode. The learned potential PET-MAD, with an electrostatic term of ours, relaxed 580 arrangements of a face on 2 cuts of the crystal, with the inside held, and then 62 whole films. With its steps, r²SCAN+rVV10 relaxed 5 structures, and this is the lowest that keeps the phase. The others ended +0.03, +0.12, +0.13 and +0.14 eV from it. No larger cell was searched, and no other phase unless the film fell into it. Every atom was free, with no symmetry. The other functionals' values are single points on that structure and on its crystal's. By our own marks, a film keeps its phase if at most a twentieth of its middle layers' bonds break, as few are new, and as vectors they lie within 0.35 Å of the crystal's on average. A bond that moves by over 1.2 Å counts as broken.", "known_errors": ["We have no measured energy for this sort of ending.", "The crystals' ionisation energies in HSE06, one-shot or self-consistent, against 9 from photoemission on oxides and GaN: 7% off on average (our mark is 10%), and 3 are too large in size; the changes between them are 71% off (mark 50%), and 24 of 27 go the right way. This missed our marks.", "A search with twice the effort, from another seed, found a lower form, by over 0.02 J/m², in 3 of 34 films with an ending or moved ions that keep their phase. The largest gain was 0.09 J/m², or 8% of their mean surface energy.", "The records give the forms so found, but a film with no such start may have missed as much.", "With hydrogen on the faces, the levels depend on which of several nearly tied arrangements is lowest. In 33 of our first 94 watered films with several forms, those within 0.1 eV of each other differed by over 0.5 eV in the vacuum's step, and by up to 1.9 eV, or 30% of an ionisation energy.", "In PBEsol, Quantum ESPRESSO's energies for each area differ from VASP's by 1.1% on average, in 82 of our bare films.", "On average over the 83 of our bare TiO2 films that had both, one-shot HSE06 differs from self-consistent HSE06 by 1.2% in the energy for each area, -0.04 eV (-0.4%) in the ionisation energy and +0.40 eV (+10.1%) in the gap.", "All these functionals put the anatase, brookite and α-PbO₂-type crystals under rutile, but calorimetry has the first two 27 and 7 meV per cation over it (Ranade et al., 2002), so comparisons of TiO2's phases are biased against rutile."], "doubts": ["It was cut through a plane of cations, which left at least one face grooved or stepped, with its outer plane only partly filled. Its layers here are equal groups of cations in order of their heights as cut, and one may span two planes."], "thickness_at_the_crystal's_density_nm": 1.4, "r²SCAN+rVV10_phase": "Of the 42 bonds that its middle has as cut, it has broken 0, and it has made 0 new. As vectors they lie 0.06 Å from the crystal's. The coordination there is 6.0. So it keeps its phase.", "energies": {"about": "The film's energy over that of its crystal and the gases, for the area of its two faces, so it's their mean. The cell takes up 2 HCl, as free molecules at 0 K.", "surface_energy_J_per_m2": {"r²SCAN+rVV10": 0.418, "r²SCAN": 0.307, "PBEsol": 0.263, "LDA": 0.345, "one-shot HSE06": 0.259, "HSE06": 0.269, "spread_as_percent_of_the_main_value": 38}, "the_compound's_usual_phase": "rutile (P4₂/mnm)", "the_film's_energy_over_that_phase's_crystal_and_the_gases_meV_per_cation": {"r²SCAN+rVV10": 122.6, "r²SCAN": 50.6, "PBEsol": 16.5, "LDA": 68.9, "one-shot HSE06": -12.1, "HSE06": -10.1}, "its_own_crystal's_part_of_that_meV_per_cation": {"r²SCAN+rVV10": -4.3, "r²SCAN": -42.5, "PBEsol": -63.4, "LDA": -35.8, "one-shot HSE06": -90.5, "HSE06": -91.7}, "coverage": "3.43 × (HCl taken up) per nm²", "energy_of_the_change_from_the_bare_film_eV": {"for": "each (HCl taken up)", "r²SCAN+rVV10": -1.387, "r²SCAN": -1.242, "PBEsol": -1.117, "LDA": -1.353, "one-shot HSE06": -1.092, "HSE06": -1.097, "methods_agree_on_the_sign": "yes"}}, "r²SCAN+rVV10_stress": {"about": "The film's stress beyond its crystal's, as the mean of its two faces. It's positive where a face would shrink, and x is along the cell's first axis.", "surface_stress_N_per_m": {"xx": -1.24, "yy": 1.91, "xy": 0.4}}, "levels_eV": {"the_top's_vacuum_over_the_bottom's": {"r²SCAN+rVV10": 0.0, "r²SCAN": 0.0, "PBEsol": 0.0, "LDA": 0.0, "HSE06": 0.0}, "about_the_edges": "Against the vacuum beside each face. The film's own edges are its last filled and first empty levels, wherever in the film they lie. The crystal's edges are those of the bulk, placed by the mean potential at the middle layers' cations, so they leave out surface states and confinement.", "the_film's_own_edges": {"r²SCAN+rVV10": {"top": {"ionisation_energy": 8.63, "electron_affinity": 5.83}, "bottom": {"ionisation_energy": 8.63, "electron_affinity": 5.83}, "gap": 2.8}, "one-shot HSE06": {"top": {"ionisation_energy": 9.32, "electron_affinity": 5.01}, "bottom": {"ionisation_energy": 9.32, "electron_affinity": 5.0}, "gap": 4.32}, "HSE06": {"top": {"ionisation_energy": 9.37, "electron_affinity": 5.44}, "bottom": {"ionisation_energy": 9.37, "electron_affinity": 5.44}, "gap": 3.93}}, "the_crystal's_edges": {"r²SCAN+rVV10": {"top": {"ionisation_energy": 8.63, "electron_affinity": 6.09}, "bottom": {"ionisation_energy": 8.63, "electron_affinity": 6.09}, "gap": 2.54}, "one-shot HSE06": {"top": {"ionisation_energy": 9.33, "electron_affinity": 5.27}, "bottom": {"ionisation_energy": 9.33, "electron_affinity": 5.26}, "gap": 4.06}, "HSE06": {"top": {"ionisation_energy": 9.4, "electron_affinity": 5.72}, "bottom": {"ionisation_energy": 9.4, "electron_affinity": 5.72}, "gap": 3.68}}, "change_in_the_crystal's_ionisation_energy_from_the_bare_film_as_the_faces'_mean": {"r²SCAN+rVV10": 0.46, "one-shot HSE06": 0.46, "HSE06": 0.45, "methods_agree_on_the_sign": "yes"}}, "r²SCAN+rVV10_structure": {"about": "Coordinations are Hoppe's effective ones, with their weighted bond lengths. An anion's charge is Bader's, with its hydrogens'. A face's anions are those down to 1.2 Å under its outer layer of cations.", "space_group_within_0.05_A": "P-1", "its_cut_leaves_two_like_faces": true, "the_crystal": {"coordination": 6.0, "bond_A": 1.945, "bader_charge_e": 2.36, "anions": ["4 O on 3 cations at 1.95 Å, -1.18 e"]}, "layers_of_cations_from_the_top": {"coordination": [4.8, 5.7, 6.0, 6.0, 5.7, 4.8], "bond_A": [1.929, 1.941, 1.946, 1.946, 1.941, 1.929], "bader_charge_e": [2.26, 2.35, 2.36, 2.36, 2.35, 2.26]}, "each_face's_anions_and_any_foreign_ones_inside": {"top": ["1 Cl on 1 cation at 2.19 Å, -0.55 e", "2 O on 2 cations at 1.84 Å, -1.07 e", "1 O on 3 cations at 1.95 Å, -1.19 e", "1 OH on 2 cations at 2.02 Å, -0.61 e"], "bottom": ["1 Cl on 1 cation at 2.19 Å, -0.55 e", "2 O on 2 cations at 1.84 Å, -1.07 e", "1 O on 3 cations at 1.95 Å, -1.19 e", "1 OH on 2 cations at 2.02 Å, -0.61 e"]}, "cell_A": [[5.338, 0.0, 0.0], [0.0, 5.462, 0.0], [0.0, 0.0, 31.4]], "fractional_positions": {"Cl": "0.5743 0.5877 0.7770; 0.1755 0.0921 0.2230", "Ti": "0.5138 0.6272 0.7082; 0.0095 0.6246 0.6489; 0.7641 0.1113 0.6480; 0.2524 0.3458 0.5746; 0.5033 0.8507 0.5741; 0.7505 0.5880 0.5001; 0.9991 0.0914 0.4999; 0.2463 0.8288 0.4260; 0.4972 0.3337 0.4254; 0.9855 0.5682 0.3521; 0.7401 0.0548 0.3512; 0.2358 0.0525 0.2918", "O": "0.2293 0.5072 0.6928; 0.4942 0.9615 0.6901; 0.9856 0.9227 0.6785; 0.7332 0.4379 0.6776; 0.9925 0.2950 0.6168; 0.7628 0.7999 0.6144; 0.2628 0.6618 0.6073; 0.4872 0.1598 0.6069; 0.2475 0.0327 0.5436; 0.4988 0.5317 0.5435; 0.9987 0.4056 0.5312; 0.7438 0.9087 0.5298; 0.0057 0.7708 0.4702; 0.7508 0.2739 0.4688; 0.2507 0.1478 0.4565; 0.5021 0.6467 0.4564; 0.2625 0.5197 0.3931; 0.4868 0.0177 0.3928; 0.9868 0.8796 0.3856; 0.7571 0.3845 0.3832; 0.0164 0.2416 0.3224; 0.7638 0.7567 0.3215; 0.2552 0.7181 0.3099; 0.5203 0.1724 0.3072", "H": "0.3190 0.0146 0.6871; 0.4304 0.6651 0.3129"}}, "notes_on_the_results": {"doubts": ["It lies on another cut of the crystal than the one that breaks the fewest bonds, on which it ended higher or left its phase. Like films may lie on either cut, and a difference between them can be mainly due to that.", "The bare film that its change counts from lies on another cut of the crystal, so that change includes rearranging the film from one cut to the other."]}, "run_times": ["a crystal's r²SCAN+rVV10 relaxation in VASP, with steps from PET-MAD, 2 runs (6 atoms): 218 to 370 s each on 8 vCPUs (AMD EPYC, Intel Xeon).", "a search of the faces with the learned potential PET-MAD, 6 runs (36 to 40 atoms): 140 to 312 s each on 16 vCPUs (AMD EPYC, Intel Xeon).", "a film's r²SCAN+rVV10 relaxation in VASP, with steps from PET-MAD, 6 runs (36 to 40 atoms): 891 to 1,481 s each on 16 vCPUs (AMD EPYC, Intel Xeon).", "relaxations with the learned potential PET-MAD, 2 runs (40 atoms): 17 to 23 s each on 8 vCPUs (AMD EPYC, Intel Xeon).", "a film's single points in VASP, in r²SCAN+rVV10, r²SCAN, PBEsol and the LDA, with Bader's charges by critic2, 2 runs (36 to 40 atoms): 858 to 1,109 s each on 16 vCPUs (AMD EPYC, Intel Xeon).", "a film's one-shot HSE06 single point in VASP, after one in r²SCAN+rVV10, 2 runs (36 to 40 atoms): 437 to 532 s each on 16 vCPUs (AMD EPYC, Intel Xeon).", "a film's HSE06 single point in VASP, after one in r²SCAN+rVV10, 2 runs (36 to 40 atoms): 3,251 to 3,594 s each on 32 vCPUs (AMD EPYC, Intel Xeon).", "a crystal's single points in VASP, in r²SCAN+rVV10, r²SCAN, PBEsol and the LDA, with Bader's charges by critic2, 3 runs (6 atoms): 137 to 302 s each on 8 vCPUs (AMD EPYC).", "a crystal's one-shot HSE06 single point in VASP, after one in r²SCAN+rVV10, 3 runs (6 atoms): 66 to 351 s each on 8 vCPUs (AMD EPYC, Intel Xeon).", "a crystal's HSE06 single point in VASP, after one in r²SCAN+rVV10, 2 runs (6 atoms): 801 to 1,172 s each on 16 vCPUs (AMD EPYC).", "a crystal's HSE06 single point in VASP, after one in r²SCAN+rVV10 (6 atoms): 2,179 s on 32 vCPUs (AMD EPYC).", "a molecule's r²SCAN+rVV10 relaxation in VASP, and its single points in the other functionals (2 atoms): 239 s on 16 vCPUs (AMD EPYC)."]}